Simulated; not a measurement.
{"material": "amorphous SiO₂/largely crystalline HfO₂ with an oxide layer of 75% P and 25% Po", "family": "dipole layers between amorphous silica and largely crystalline hafnia", "design": {"dopant": "P", "codopant": "Po", "share": 25}, "added_cations_1e14_per_cm2": {"P": 5.44, "Po": 1.81}, "method": "Learned potentials made this structure. NEP89 quenched the two films, and PET-MAD relaxed them, and then, with every mass set to 25 u, melted the middle of the stack at 5000 K, held it at 3200 K for 4.5 ps, cooled it to 1400 K in 9 ps and then to 100 K, and relaxed it. r²SCAN at 500 eV (PAW, Γ point, dipole correction) then relaxed it for up to 12 steps, towards 0.12 eV/Å. Atoms tagged 0 stayed where the potentials put them, and those tagged 2 moved as one body. The undoped stacks' and crystalline oxides' values were calculated beforehand in the DFT code, with the same PAW files. A threshold shift is the vacuum step of a blank, which is the same stack with a layer of HfO₂, less this stack's. In trials with P alone, no chain of bonds joined the silica to the hafnia in 3 of 16 cells. The shift of such a cell is that of two separate faces with the oxide between them, and not of a bonded gate stack.", "check_against_measurements": "This method missed its check: for six elements, differences between mean shifts were 0.32 V off, where 0.25 was allowed and predicting no change gives 0.44. That supports a large change's direction, and not its size. The other quantities are unchecked. No measured shift was compared for P. No measured shift was compared for Po.", "limits": "There is no silicon channel, gate metal or fixed charge, and the layer was put at the interface by hand. The potentials have no explicit long-range electrostatics. PET-MAD's energies favour large dipoles more than r²SCAN's do, so it probably exaggerates differences between layers. The slab's free faces can set its gap. The melt's height is fixed by an assumed volume for each oxide, which the added thickness mostly repeats.", "note": "This is one small glass. Its step scatters from glass to glass by 0.6 to 1.2 V, depending on the layer, so only the mean of many is a prediction. A state's shares are as the DFT code divides it among the atoms, and another division would give other shares.", "zero_of_the_shifts": "The blank only adds HfO₂ to HfO₂, which should shift nothing, yet its vacuum step lies 0.26 ± 0.05 V from that of the stack with no layer, for an unknown cause. So the zero of these shifts is unsure by about that much, and those from the blank were mostly more negative than the measured ones.", "threshold_shift_of_all_cells_V": {"mean": -1.216, "standard_error": 0.086, "cells": 121, "mean_from_the_stack_with_no_layer": -0.967}, "r2SCAN": {"vacuum_step_hafnia_less_silica_eV": -2.506, "slab_gap_eV": 3.548, "highest_filled_state_shares": {"O": 0.96, "Si": 0.02, "Hf": 0.01, "P": 0.0, "Po": 0.0}, "lowest_empty_state_shares": {"O": 0.46, "Si": 0.0, "Hf": 0.1, "P": 0.03, "Po": 0.41}, "threshold_shift_V": 1.083, "largest_force_left_eV_per_angstrom": 0.454, "dopants": {"P": {"effective_coordination_number": 3.91, "oxygen_bond_angstrom": 1.535, "share_of_its_oxygens_on_Si": 0.09, "share_of_its_oxygens_on_Hf": 0.68}, "Po": {"effective_coordination_number": 3.02, "oxygen_bond_angstrom": 2.04, "share_of_its_oxygens_on_Si": 0.0, "share_of_its_oxygens_on_Hf": 0.71}}, "Si_O_Si_bridges": 43, "oxygens_on_one_Si": 10, "O_O_bonds": 0}, "structure_from_the_learned_potentials": {"cell_angstrom": [10.5, 10.5, 30.0], "elements": "O O Si O O O O O O Si Si O Si Si Si O O O Si O O O Si O O O Si Si O O Si O O O Si O Si O O Si O O O O O Si O Si O Si Si O O Si Si Si O O O O O Si O O O O Si Si O O O O Hf Hf O Hf O O Hf O Hf O O Hf Hf O Hf O Hf O O O O O O Hf O O O O O Hf O Hf O O Hf Hf O O Hf O O O O O O O O O Hf O O O O Hf O O Hf Hf Hf O O Hf O Hf Hf O O O O O Hf O P O O O O O O P O O O P O O P O O Po P Po O O O P O O O", "tags": "100001000111110101000100000111101001000111011101100111001001000100101010111212121111222121222211111122111121212122212122121122121111222222221122111111111111111111111111111", "positions_angstrom": [[5.235, 3.955, 10.062], [2.27, 1.735, 8.287], [4.449, 5.534, 6.089], [8.019, 7.15, 5.096], [8.524, 3.012, 6.321], [9.892, 5.488, 10.218], [5.318, 6.712, 5.348], [0.569, 9.319, 8.537], [6.514, 10.289, 7.587], [3.021, 0.816, 9.416], [2.896, 7.281, 11.675], [5.959, 8.523, 9.692], [8.049, 2.633, 12.039], [1.764, 10.262, 12.012], [6.81, 8.898, 8.404], [0.16, 10.162, 12.232], [5.598, 1.404, 5.724], [8.334, 9.057, 9.013], [6.651, 0.181, 5.989], [6.735, 7.722, 7.294], [9.37, 0.597, 7.74], [2.417, 0.39, 13.336], [8.494, 4.187, 7.434], [1.124, 5.967, 8.212], [9.398, 8.479, 6.787], [2.342, 7.92, 7.065], [1.857, 1.486, 6.699], [10.024, 3.836, 9.994], [4.477, 1.351, 9.892], [3.082, 6.583, 13.133], [6.287, 9.224, 13.791], [7.057, 4.287, 8.134], [5.627, 5.684, 13.465], [2.818, 5.676, 5.995], [5.484, 4.293, 8.479], [2.689, 2.25, 15.222], [4.62, 2.615, 6.222], [8.17, 0.663, 5.552], [8.886, 5.684, 7.017], [5.846, 7.653, 11.041], [2.407, 8.788, 11.8], [6.791, 6.32, 11.187], [1.88, 10.378, 6.467], [4.328, 7.148, 10.975], [9.256, 2.857, 10.978], [0.992, 5.584, 9.781], [4.791, 5.529, 7.684], [4.144, 5.851, 14.091], [6.201, 8.535, 12.331], [1.972, 9.331, 7.7], [1.638, 6.504, 6.745], [5.083, 10.266, 13.856], [6.754, 2.061, 11.209], [7.029, 5.61, 12.632], [9.27, 1.555, 6.417], [6.573, 7.714, 5.674], [1.856, 6.498, 10.741], [0.367, 1.914, 6.14], [4.869, 4.063, 5.489], [3.571, 4.33, 14.375], [4.868, 2.918, 7.823], [9.285, 6.987, 6.135], [3.149, 9.836, 8.692], [7.716, 9.922, 13.998], [9.59, 3.572, 8.462], [6.321, 9.27, 5.202], [5.203, 2.475, 10.837], [9.541, 9.507, 8.043], [2.071, 0.671, 10.71], [3.066, 2.214, 5.902], [1.177, 3.95, 9.993], [0.346, 6.641, 5.744], [4.9, 6.847, 20.63], [9.59, 10.388, 13.828], [5.079, 8.968, 17.662], [3.073, 0.856, 23.366], [4.62, 6.031, 18.859], [8.323, 9.948, 22.888], [4.372, 4.093, 18.731], [6.571, 7.543, 24.901], [8.493, 4.921, 17.151], [0.455, 3.363, 13.443], [5.922, 3.611, 19.902], [5.569, 7.31, 16.587], [10.072, 6.104, 23.378], [3.069, 4.729, 24.851], [8.326, 3.439, 24.474], [1.209, 7.508, 16.788], [4.824, 8.69, 24.472], [6.833, 6.049, 17.206], [1.324, 7.22, 23.085], [4.821, 1.974, 23.081], [4.823, 7.222, 23.083], [3.07, 9.98, 24.834], [6.368, 0.433, 16.883], [8.347, 10.218, 20.745], [2.898, 0.603, 21.132], [1.502, 9.833, 18.471], [4.373, 2.483, 12.217], [7.446, 8.515, 20.22], [10.071, 7.542, 24.9], [3.073, 6.103, 23.378], [10.071, 8.913, 20.549], [1.522, 5.233, 20.661], [8.314, 5.372, 19.262], [9.715, 7.56, 18.301], [6.572, 6.106, 23.375], [1.046, 10.457, 20.386], [10.076, 2.289, 24.894], [8.868, 6.558, 15.799], [8.323, 8.693, 24.472], [6.956, 3.515, 16.878], [8.328, 4.698, 22.895], [1.327, 1.973, 23.076], [1.318, 9.945, 22.887], [9.361, 3.971, 15.386], [6.575, 9.985, 24.844], [6.675, 6.081, 21.254], [4.828, 9.946, 22.888], [10.077, 4.732, 24.852], [8.949, 7.246, 20.118], [3.073, 2.286, 24.901], [6.582, 0.679, 21.233], [10.124, 5.946, 21.228], [4.818, 4.696, 22.895], [4.822, 3.439, 24.476], [4.779, 0.696, 18.784], [6.573, 4.732, 24.846], [4.748, 0.029, 20.699], [4.059, 1.428, 13.842], [7.599, 4.254, 20.703], [2.725, 3.946, 19.753], [8.321, 7.222, 23.083], [10.075, 0.854, 23.368], [6.573, 2.292, 24.897], [1.323, 8.689, 24.472], [6.573, 0.857, 23.369], [3.075, 7.54, 24.904], [10.072, 9.983, 24.843], [8.324, 1.973, 23.081], [3.105, 6.205, 21.282], [1.39, 6.623, 19.18], [1.325, 3.438, 24.474], [1.323, 4.694, 22.892], [2.783, 3.704, 15.556], [6.234, 8.155, 15.005], [0.016, 0.016, 15.67], [3.48, 3.958, 16.891], [3.838, 0.302, 16.482], [8.606, 1.695, 13.239], [5.709, 2.327, 14.737], [9.575, 2.121, 19.087], [4.477, 8.679, 20.35], [9.369, 2.947, 17.843], [1.368, 4.374, 15.593], [9.32, 6.836, 14.395], [8.174, 6.514, 13.393], [10.021, 0.758, 21.36], [0.106, 4.252, 14.54], [0.543, 1.679, 19.288], [10.49, 5.789, 14.061], [1.667, 9.631, 16.487], [4.994, 10.492, 17.412], [7.353, 1.952, 15.708], [0.046, 5.358, 17.564], [9.094, 2.97, 20.315], [8.689, 0.833, 19.064], [0.484, 6.76, 17.922], [9.858, 8.212, 14.127], [7.583, 4.109, 12.591], [4.111, 6.512, 15.556]]}, "structure_after_r2SCAN": {"cell_angstrom": [10.5, 10.5, 30.0], "elements": "O O Si O O O O O O Si Si O Si Si Si O O O Si O O O Si O O O Si Si O O Si O O O Si O Si O O Si O O O O O Si O Si O Si Si O O Si Si Si O O O O O Si O O O O Si Si O O O O Hf Hf O Hf O O Hf O Hf O O Hf Hf O Hf O Hf O O O O O O Hf O O O O O Hf O Hf O O Hf Hf O O Hf O O O O O O O O O Hf O O O O Hf O O Hf Hf Hf O O Hf O Hf Hf O O O O O Hf O P O O O O O O P O O O P O O P O O Po P Po O O O P O O O", "tags": "100001000111110101000100000111101001000111011101100111001001000100101010111212121111222121222211111122111121212122212122121122121111222222221122111111111111111111111111111", "positions_angstrom": [[5.115, 4.073, 10.032], [2.27, 1.735, 8.287], [4.449, 5.534, 6.089], [8.019, 7.15, 5.096], [8.524, 3.012, 6.321], [9.653, 5.72, 10.003], [5.318, 6.712, 5.348], [0.569, 9.319, 8.537], [6.514, 10.289, 7.587], [2.946, 0.798, 9.444], [2.396, 7.702, 11.77], [5.784, 8.678, 9.583], [7.65, 3.055, 12.014], [1.375, 10.628, 12.13], [6.81, 8.898, 8.404], [-0.208, 10.933, 12.176], [5.598, 1.404, 5.724], [8.328, 9.044, 9.027], [6.651, 0.181, 5.989], [6.735, 7.722, 7.294], [9.37, 0.597, 7.74], [2.022, 0.838, 13.451], [8.494, 4.187, 7.434], [1.124, 5.967, 8.212], [9.398, 8.479, 6.787], [2.342, 7.92, 7.065], [1.857, 1.486, 6.699], [9.81, 4.06, 9.994], [4.335, 1.424, 9.989], [2.789, 6.775, 13.055], [5.766, 9.855, 13.564], [7.057, 4.287, 8.134], [5.299, 5.999, 13.675], [2.818, 5.676, 5.995], [5.484, 4.293, 8.479], [1.88, 2.728, 15.282], [4.62, 2.615, 6.222], [8.17, 0.663, 5.552], [8.886, 5.684, 7.017], [5.357, 8.113, 11.007], [1.615, 9.012, 12.258], [5.941, 6.598, 11.191], [1.88, 10.378, 6.467], [3.762, 8.096, 11.027], [8.847, 3.237, 10.955], [0.797, 5.788, 9.783], [4.791, 5.529, 7.684], [3.754, 6.12, 14.15], [5.953, 8.991, 12.209], [1.972, 9.331, 7.7], [1.638, 6.504, 6.745], [4.693, 10.997, 13.286], [6.419, 2.244, 11.349], [6.492, 5.974, 12.56], [9.27, 1.555, 6.417], [6.573, 7.714, 5.674], [1.523, 6.836, 10.732], [0.367, 1.914, 6.14], [4.869, 4.063, 5.489], [3.096, 4.586, 14.414], [4.868, 2.918, 7.823], [9.285, 6.987, 6.135], [3.149, 9.836, 8.692], [7.179, 10.453, 14.034], [9.59, 3.572, 8.462], [6.321, 9.27, 5.202], [4.911, 2.661, 10.867], [9.541, 9.507, 8.043], [1.989, 0.644, 10.736], [3.066, 2.214, 5.902], [0.943, 4.187, 10.218], [0.346, 6.641, 5.744], [4.137, 8.128, 20.277], [9.052, 10.949, 13.681], [4.644, 9.939, 17.491], [2.379, 2.368, 23.05], [3.859, 7.314, 18.472], [7.629, 11.459, 22.572], [3.742, 5.329, 18.466], [5.878, 9.054, 24.585], [7.888, 6.067, 16.801], [-0.018, 4.119, 13.267], [5.398, 5.082, 19.558], [4.748, 8.152, 16.462], [9.378, 7.615, 23.062], [2.375, 6.241, 24.535], [7.632, 4.95, 24.158], [1.036, 8.822, 16.522], [4.13, 10.202, 24.156], [6.187, 7.108, 17.019], [0.63, 8.731, 22.769], [4.127, 3.486, 22.765], [4.129, 8.733, 22.767], [2.377, 11.491, 24.518], [6.139, 1.366, 16.894], [7.74, 11.624, 20.436], [2.313, 2.072, 20.829], [0.992, 11.364, 18.164], [3.921, 2.968, 12.114], [7.084, 9.878, 19.778], [9.377, 9.053, 24.584], [2.379, 7.614, 23.062], [9.625, 10.403, 20.125], [0.814, 6.532, 20.406], [7.851, 6.834, 18.893], [9.288, 9.022, 17.643], [5.878, 7.618, 23.059], [0.479, 11.953, 20.077], [9.383, 3.801, 24.578], [8.067, 7.443, 15.276], [7.629, 10.205, 24.156], [6.506, 4.554, 16.529], [7.634, 6.21, 22.579], [0.633, 3.485, 22.76], [0.624, 11.457, 22.571], [8.81, 4.799, 15.137], [5.881, 11.497, 24.528], [5.921, 7.518, 20.931], [4.134, 11.458, 22.572], [9.384, 6.243, 24.536], [8.656, 8.747, 19.532], [2.379, 3.798, 24.585], [5.937, 2.045, 20.89], [9.457, 7.44, 20.934], [4.124, 6.207, 22.579], [4.128, 4.95, 24.16], [4.208, 1.722, 18.396], [5.879, 6.244, 24.53], [4.113, 1.37, 20.381], [3.677, 2.026, 13.812], [7.049, 5.855, 20.372], [2.198, 5.305, 19.629], [7.627, 8.734, 22.767], [9.381, 2.366, 23.052], [5.879, 3.804, 24.581], [0.629, 10.201, 24.156], [5.879, 2.368, 23.053], [2.381, 9.051, 24.588], [9.378, 11.495, 24.527], [7.63, 3.485, 22.765], [2.307, 7.666, 20.96], [0.564, 7.785, 18.821], [0.632, 4.95, 24.158], [0.629, 6.206, 22.576], [2.125, 4.18, 15.574], [5.218, 8.897, 14.757], [-0.622, 0.823, 15.473], [2.774, 4.436, 16.924], [3.751, 1.176, 15.972], [8.21, 2.277, 13.313], [5.373, 2.955, 14.571], [9.039, 3.645, 18.972], [3.904, 9.992, 20.14], [8.923, 4.468, 17.723], [0.826, 5.03, 15.468], [8.779, 7.507, 13.952], [7.793, 6.934, 12.912], [9.373, 2.178, 21.06], [-0.396, 5.004, 14.356], [0.014, 3.222, 19.125], [10.063, 6.556, 13.93], [1.221, 11.017, 16.214], [4.683, 11.434, 17.141], [7.005, 2.857, 15.595], [-0.506, 6.766, 16.852], [8.6, 4.528, 20.181], [8.113, 2.403, 18.856], [-0.012, 8.077, 17.376], [9.32, 8.849, 13.596], [7.087, 4.502, 12.485], [3.578, 6.783, 15.607]]}, "run_times": ["melt and quench of 2 cells with the learned potential PET-MAD, 64 runs (171 atoms): 2,550 to 6,141 s each on 4 vCPUs (AMD EPYC, Intel Xeon).", "r²SCAN relaxation, 126 runs (171 atoms): 370 to 3,231 s each on 16 vCPUs (AMD EPYC, Intel Xeon).", "HSE06 single point, 4 runs (171 atoms): 713 to 1,000 s each on 16 vCPUs (AMD EPYC)."]}